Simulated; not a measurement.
{"layers_of": "N(CH3)2", "formula": "C2H6N", "series": "Only the coverage changes.", "face": "D0₂₃-ZrAl₃(110)", "about": "Part of a network of reactions for the thermal atomic layer deposition of ZrAl3 on itself. The slab was cut from the crystal at rev-vdW-DF2's lattice (a = 4.007, c = 17.296 Å), and is 8.6 Å thick, with its lowest 57% of atoms held and Al outermost. In rev-vdW-DF2 it had the lowest surface energy of 26 endings of 5 low-index faces that aren't polar, each in its smallest cell, at chemical potentials midway between those of the film's equilibria with its two neighbouring solids. In rev-vdW-DF2's tests of this slab with Cl, CO and an adatom, a finer k-mesh than the energies' moved an energy of adsorption by up to 0.03 eV (1.9%), a wider cell (where the site was the same) by 0.01 eV (0.7%), and more held layers by 0.05 eV (3.6%), where the percentages are of those energies' mean size. The film is taken to be this form of the crystal, though it may grow in another, or be amorphous.", "method": "Plane-wave PAW DFT in our DFT code. rev-vdW-DF2 made the structures and vibrations, from starts that learned potentials proposed, and r²SCAN+rVV10, optB88-vdW and RPBE are single points on those structures. optB88-vdW is close kin to rev-vdW-DF2, so their agreement shows little. RPBE has no dispersion, so it binds large fragments too weakly, to the slab and to each other. A star marks what is adsorbed. Energies are electronic, with no zero-point energy unless they say so. PET-MAD ran with D3 dispersion. The slab is Al66Zr18, with its lowest 48 atoms held, in a cell of 1.47 nm² by 27.5 Å, with a dipole correction. Its k-mesh is 2×2 shifted for structures and 3×3 shifted for energies, which are extrapolated from a Gaussian smearing of 0.2 eV. Each energy had a search for lower electronic states. rev-vdW-DF2's also tested for a magnet, and the other methods have spin only where it found one. Each layer is the lowest that was found with every copy whole and touching the slab, and with no atom of the slab over about 1.8 Å from its site. It has to repeat with the cell, so an order that doesn't fit is missed. Copies may not come within bonding distance, of about 1.25 single bonds, except by metal, Si or B atoms, or as bare P. Nothing here tests a layer against breaking up, or against a compound of the film.", "known_errors": ["Against 9 binding energies of H, O and small molecules on Ru, Rh and Ir, derived from measurements, the mean absolute error was 0.33 eV (29% of the mean size) in rev-vdW-DF2, 0.49 (43%) in r²SCAN+rVV10, 0.33 (29%) in optB88-vdW and 0.29 (25%) in RPBE. In rev-vdW-DF2, all of them were too strong. RPBE's error is mostly that of NH₃ and two alkanes, which it binds too weakly or not at all. In rev-vdW-DF2, 7 differences between them of over 0.2 eV (0.61 on average) were 25% off, and 100% had the right sign. So rev-vdW-DF2 missed our pass mark (0.2 eV and 25%, with differences under 50% off and 85% right in sign). Trends between faces are barely tested. No measured case had a halogen, a precursor or a large ligand, or was on Mo or a compound.", "Against the 7 densest layers seen in vacuum on Ru and Rh, the mean absolute error was 0.10 of a layer (17% of the mean size) in rev-vdW-DF2, 0.14 (23%) in r²SCAN+rVV10, 0.10 (17%) in optB88-vdW and 0.08 (14%) in RPBE. Ours end where one more molecule binds by under 30 kT, partly at assumed temperatures, and Cl's and Br's were 56% and 31% too dense in rev-vdW-DF2, though slow sticking may limit the measured ones. Against 2 measured falls of binding with coverage on Ru, the mean absolute error was 0.18 eV (41% of the mean size) in rev-vdW-DF2, 0.15 (34%) in r²SCAN+rVV10, 0.18 (40%) in optB88-vdW and 0.07 (16%) in RPBE. So rev-vdW-DF2 met our pass mark (20% in the layers, and 0.2 eV and 50% in the falls). No measured case was of a large ligand, or on Mo or a compound.", "For 42 random fragments and faces, a search twice as long from another seed differed by 0.010 eV a copy on average over 216 counts (4% of their mean change with coverage), and 0.24 at worst, where no atom of the slab had moved by over 0.8 Å. Where one had, it was 0.037 eV a copy on average over 69 counts (11% of their mean change with coverage), and 0.23 at worst.", "In 54 random cases with no spin in the narrower cells, VASP's r²SCAN+rVV10 gave the changes in a copy's mean energy with coverage within 0.011 eV of this program's on average (2.4% of their mean size), and 0.05 eV at worst."], "search": "At each count the learned potential PET-MAD began 64 to 96 relaxations, of ordered and random arrangements and of changes to the lowest. Another learned potential also ranked the lowest, with short anneals. DFT relaxed up to 4 of each count, and a lower one may exist.", "reaction": "2 CH4(g) + NH3(g) → N(CH3)2* + 2.5 H2(g)", "how_to_read": "A further copy's energy is the mean for those added since the row before. Structures have z from the clean slab's highest atom, and leave out H. Distances between copies leave out H.", "clean_face_in_rev-vdW-DF2": {"sides_Å": [[12.13, 0.0], [-0.21, 12.12]], "repeats_of_its_smallest_cell": 3, "work_function_eV": 4.21, "highest_atoms_Å": "Zr 9.42 6.63 -1.50; Zr 5.44 2.59 -1.50; Zr 1.26 10.68 -1.50; Zr 10.65 1.44 -1.50; Zr 6.47 9.53 -1.50; Zr 2.50 5.49 -1.50; Al 0.51 3.47 -1.13; Al 8.45 11.56 -1.13; Al 4.48 7.51 -1.12; Al 7.44 4.61 -1.13; Al 3.46 0.57 -1.13; Al 11.41 8.65 -1.13; Al 4.97 5.06 0.00; Al 1.00 1.02 0.00; Al 8.94 9.10 0.00; Al 6.94 7.06 0.00; Al 2.97 3.02 0.00; Al 10.91 11.10 0.00; Al 12.02 6.06 -0.31; Al 8.05 2.02 -0.31; Al 3.87 10.10 -0.31; Al 10.03 4.04 -0.31; Al 5.85 12.12 -0.31; Al 1.88 8.08 -0.31"}, "layers": [{"copies": 1, "per_nm²": 0.7, "each_further_copy_eV": {"rev-vdW-DF2": 0.26, "r²SCAN+rVV10": 0.42, "optB88-vdW": 0.18, "RPBE": 1.29, "range": "1.11 eV, 207% of their mean size (0.24 eV without RPBE)", "signs": "agree"}, "in_rev-vdW-DF2": {"copies_by_their_bonds": {"N to 2 Al": 1}, "bonds_to_the_slab_Å": {"N–Al": "2.01 to 2.02"}, "mean_bader_charge_e": -0.92, "work_function_eV": 3.85, "largest_move_of_a_slab_atom_Å": 0.14, "structure_Å": "C 10.79 9.27 2.31; N 9.93 10.11 1.44; C 9.08 10.95 2.31"}}, {"copies": 2, "per_nm²": 1.4, "each_further_copy_eV": {"rev-vdW-DF2": 0.29, "r²SCAN+rVV10": 0.46, "optB88-vdW": 0.2, "RPBE": 1.32, "range": "1.12 eV, 197% of their mean size (0.26 eV without RPBE)", "signs": "agree"}, "mean_of_all_copies_eV": {"rev-vdW-DF2": 0.27, "r²SCAN+rVV10": 0.44, "optB88-vdW": 0.19, "RPBE": 1.3}, "in_rev-vdW-DF2": {"copies_by_their_bonds": {"N to 2 Al": 2}, "bonds_to_the_slab_Å": {"N–Al": "2.02"}, "to_the_nearest_other_copy_Å": "5.69", "mean_bader_charge_e": -0.93, "work_function_eV": 3.55, "largest_move_of_a_slab_atom_Å": 0.13, "structure_Å": "C 5.09 6.90 2.32; N 5.95 6.06 1.45; C 6.81 5.21 2.32; C 9.09 10.96 2.32; N 9.94 10.11 1.45; C 10.80 9.27 2.32"}}, {"copies": 3, "per_nm²": 2.0, "each_further_copy_eV": {"rev-vdW-DF2": 0.26, "r²SCAN+rVV10": 0.43, "optB88-vdW": 0.17, "RPBE": 1.3, "range": "1.13 eV, 209% of their mean size (0.26 eV without RPBE)", "signs": "agree"}, "mean_of_all_copies_eV": {"rev-vdW-DF2": 0.27, "r²SCAN+rVV10": 0.44, "optB88-vdW": 0.18, "RPBE": 1.3}, "in_rev-vdW-DF2": {"copies_by_their_bonds": {"N to 2 Al": 3}, "bonds_to_the_slab_Å": {"N–Al": "2.02"}, "to_the_nearest_other_copy_Å": "5.67", "mean_bader_charge_e": -0.94, "work_function_eV": 3.3, "largest_move_of_a_slab_atom_Å": 0.13, "structure_Å": "C 10.80 9.25 2.33; N 9.94 10.10 1.47; C 9.08 10.94 2.34; C 2.85 1.17 2.33; N 1.99 2.02 1.47; C 1.14 2.86 2.34; C 6.83 5.21 2.33; N 5.97 6.06 1.47; C 5.11 6.90 2.34"}}, {"copies": 4, "per_nm²": 2.7, "each_further_copy_eV": {"rev-vdW-DF2": 1.23, "r²SCAN+rVV10": 1.5, "optB88-vdW": 1.07, "RPBE": 2.36, "range": "1.29 eV, 84% of their mean size (0.43 eV without RPBE)", "signs": "agree"}, "mean_of_all_copies_eV": {"rev-vdW-DF2": 0.51, "r²SCAN+rVV10": 0.7, "optB88-vdW": 0.41, "RPBE": 1.57}, "in_rev-vdW-DF2": {"copies_by_their_bonds": {"N to 2 Al": 3, "N to 1 Al": 1}, "bonds_to_the_slab_Å": {"N–Al": "1.86 to 2.02"}, "to_the_nearest_other_copy_Å": "3.52 to 4.12", "mean_bader_charge_e": -0.9, "work_function_eV": 3.41, "largest_move_of_a_slab_atom_Å": 0.33, "structure_Å": "C 6.82 5.22 2.34; N 5.96 6.06 1.47; C 5.09 6.90 2.34; C 2.77 1.18 2.35; N 1.95 2.03 1.46; C 1.07 2.87 2.29; C 6.16 13.28 2.70; N 5.85 12.12 1.88; C 5.55 10.97 2.70; C 10.84 9.25 2.29; N 9.96 10.10 1.45; C 9.14 10.95 2.35"}}, {"copies": 5, "per_nm²": 3.4, "each_further_copy_eV": {"rev-vdW-DF2": 1.23, "r²SCAN+rVV10": 1.5, "optB88-vdW": 1.06, "RPBE": 2.43, "range": "1.37 eV, 88% of their mean size (0.44 eV without RPBE)", "signs": "agree"}, "mean_of_all_copies_eV": {"rev-vdW-DF2": 0.65, "r²SCAN+rVV10": 0.86, "optB88-vdW": 0.54, "RPBE": 1.74}, "in_rev-vdW-DF2": {"copies_by_their_bonds": {"N to 2 Al": 3, "N to 1 Al": 2}, "bonds_to_the_slab_Å": {"N–Al": "1.86 to 2.02"}, "to_the_nearest_other_copy_Å": "3.49 to 3.51", "mean_bader_charge_e": -0.88, "work_function_eV": 3.5, "largest_move_of_a_slab_atom_Å": 0.32, "structure_Å": "C 6.18 13.24 2.70; N 5.86 12.10 1.87; C 5.54 10.95 2.68; C 2.82 1.16 2.31; N 1.99 2.02 1.44; C 1.15 2.88 2.31; C 6.75 5.22 2.36; N 5.92 6.07 1.46; C 5.04 6.91 2.30; C 9.72 2.92 2.70; N 10.03 4.07 1.87; C 10.35 5.22 2.69; C 9.14 10.94 2.36; N 9.97 10.09 1.46; C 10.86 9.25 2.30"}}, {"copies": 6, "per_nm²": 4.1, "each_further_copy_eV": {"rev-vdW-DF2": 1.23, "r²SCAN+rVV10": 1.49, "optB88-vdW": 1.06, "RPBE": 2.52, "range": "1.46 eV, 93% of their mean size (0.43 eV without RPBE)", "signs": "agree"}, "mean_of_all_copies_eV": {"rev-vdW-DF2": 0.75, "r²SCAN+rVV10": 0.97, "optB88-vdW": 0.62, "RPBE": 1.87}, "in_rev-vdW-DF2": {"copies_by_their_bonds": {"N to 1 Al": 3, "N to 2 Al": 3}, "bonds_to_the_slab_Å": {"N–Al": "1.85 to 2.01"}, "to_the_nearest_other_copy_Å": "3.47", "mean_bader_charge_e": -0.86, "work_function_eV": 3.58, "largest_move_of_a_slab_atom_Å": 0.32, "structure_Å": "C 10.36 5.19 2.69; N 10.04 4.04 1.86; C 9.71 2.90 2.69; C 6.19 13.27 2.69; N 5.85 12.13 1.86; C 5.52 10.99 2.69; C 5.12 6.92 2.32; N 5.96 6.06 1.45; C 6.80 5.21 2.32; C 9.09 10.96 2.32; N 9.93 10.11 1.45; C 10.77 9.25 2.32; C 2.21 9.23 2.69; N 1.88 8.09 1.86; C 1.56 6.94 2.69; C 1.15 2.88 2.32; N 1.98 2.02 1.45; C 2.82 1.16 2.32"}}, {"copies": 7, "per_nm²": 4.8, "each_further_copy_eV": {"rev-vdW-DF2": 1.96, "r²SCAN+rVV10": 2.12, "optB88-vdW": 1.77, "RPBE": 3.75, "range": "1.98 eV, 82% of their mean size (0.35 eV without RPBE)", "signs": "agree"}, "mean_of_all_copies_eV": {"rev-vdW-DF2": 0.92, "r²SCAN+rVV10": 1.13, "optB88-vdW": 0.79, "RPBE": 2.14}, "in_rev-vdW-DF2": {"copies_by_their_bonds": {"N to 2 Al": 4, "N to 1 Al": 3}, "bonds_to_the_slab_Å": {"N–Al": "1.86 to 2.04"}, "to_the_nearest_other_copy_Å": "3.07 to 3.35", "mean_bader_charge_e": -0.87, "work_function_eV": 3.44, "largest_move_of_a_slab_atom_Å": 0.38, "structure_Å": "C 10.45 5.26 2.69; N 9.95 4.14 1.94; C 9.31 3.21 2.84; C 6.22 13.26 2.71; N 5.85 12.13 1.88; C 5.48 11.01 2.71; C 5.13 6.93 2.27; N 5.96 6.06 1.41; C 6.78 5.20 2.27; C 8.77 10.48 2.38; N 9.78 9.87 1.49; C 10.49 8.82 2.27; C 2.61 8.90 2.85; N 1.97 7.98 1.94; C 1.44 6.87 2.70; C 1.42 3.32 2.26; N 2.12 2.27 1.49; C 3.13 1.66 2.38; C 0.59 11.19 2.53; N -0.20 12.12 1.70; C -0.96 13.03 2.56"}}, {"copies": 8, "per_nm²": 5.4, "each_further_copy_eV": {"rev-vdW-DF2": 2.46, "r²SCAN+rVV10": 2.59, "optB88-vdW": 2.29, "RPBE": 4.42, "range": "2.13 eV, 72% of their mean size (0.30 eV without RPBE)", "signs": "agree"}, "mean_of_all_copies_eV": {"rev-vdW-DF2": 1.11, "r²SCAN+rVV10": 1.31, "optB88-vdW": 0.98, "RPBE": 2.42}, "in_rev-vdW-DF2": {"copies_by_their_bonds": {"N to 2 Al": 5, "N to 1 Al": 3}, "bonds_to_the_slab_Å": {"N–Al": "1.88 to 2.05"}, "to_the_nearest_other_copy_Å": "2.99 to 3.34", "work_function_eV": 3.32, "largest_move_of_a_slab_atom_Å": 0.42, "structure_Å": "C 1.07 2.82 2.34; N 1.99 2.02 1.49; C 2.90 1.22 2.34; C 5.32 7.54 2.17; N 6.06 6.48 1.47; C 7.11 6.00 2.39; C 12.27 -0.67 2.81; N 11.73 0.10 1.68; C 10.67 0.98 2.20; C 2.38 9.14 2.84; N 1.88 8.08 1.99; C 1.38 7.02 2.84; C 10.69 5.23 2.67; N 9.93 4.25 1.93; C 9.16 3.47 2.87; C 6.73 12.69 2.87; N 5.95 11.91 1.93; C 5.20 10.93 2.67; C 10.57 8.62 2.17; N 9.83 9.69 1.47; C 8.78 10.17 2.39; C 3.83 4.71 2.80; N 4.37 3.94 1.68; C 5.43 3.06 2.20"}}, {"copies": 9, "per_nm²": 6.1, "each_further_copy_eV": {"rev-vdW-DF2": 3.72, "r²SCAN+rVV10": 3.84, "optB88-vdW": 3.62, "RPBE": 6.02, "range": "2.40 eV, 56% of their mean size (0.22 eV without RPBE)", "signs": "agree"}, "mean_of_all_copies_eV": {"rev-vdW-DF2": 1.4, "r²SCAN+rVV10": 1.6, "optB88-vdW": 1.27, "RPBE": 2.82}, "in_rev-vdW-DF2": {"copies_by_their_bonds": {"N to 2 Al": 6, "N to 1 Al": 3}, "bonds_to_the_slab_Å": {"N–Al": "1.91 to 2.00"}, "to_the_nearest_other_copy_Å": "2.88 to 3.00", "mean_bader_charge_e": -0.9, "work_function_eV": 3.19, "largest_move_of_a_slab_atom_Å": 0.44, "structure_Å": "C 2.28 8.48 3.12; N 1.64 7.79 2.01; C 0.73 6.85 2.60; C 10.43 4.44 3.12; N 9.79 3.75 2.01; C 8.88 2.80 2.60; C 6.25 12.52 3.12; N 5.61 11.83 2.02; C 4.70 10.89 2.60; C 7.52 8.70 2.71; N 8.22 7.97 1.63; C 9.23 7.01 2.14; C 3.55 4.65 2.71; N 4.25 3.93 1.63; C 5.26 2.97 2.14; C 6.63 5.58 2.47; N 5.84 6.32 1.47; C 4.90 7.29 2.10; C -0.63 12.74 2.71; N 0.07 12.01 1.63; C 1.08 11.05 2.14; C 0.93 3.25 2.10; N 1.87 2.28 1.47; C 2.66 1.54 2.47; C 8.88 11.34 2.10; N 9.81 10.36 1.47; C 10.61 9.63 2.47"}}, {"copies": 10, "per_nm²": 6.8, "mean_of_all_copies_eV": {"rev-vdW-DF2": 1.72, "r²SCAN+rVV10": 1.92, "optB88-vdW": 1.59, "RPBE": 3.17}, "in_rev-vdW-DF2": {"copies_by_their_bonds": {"N to 1 Al": 4, "N to 2 Al": 3, "C to 1 Zr; H to 1 Zr (×2); N to 2 Al": 1, "C to 1 Zr; H to 1 Zr; N to 2 Al": 1, "C to 1 Al; N to 2 Al": 1}, "bonds_to_the_slab_Å": {"C–Al": "2.52", "C–Zr": "2.62 to 2.66", "H–Zr": "2.15 to 2.24", "N–Al": "1.90 to 2.17"}, "to_the_nearest_other_copy_Å": "2.85 to 2.97", "mean_bader_charge_e": -0.9, "work_function_eV": 3.1, "largest_move_of_a_slab_atom_Å": 1.53, "structure_Å": "C 11.13 9.17 2.29; N 10.11 9.88 1.49; C 9.32 10.76 2.36; C 1.48 2.85 2.21; N 2.17 1.98 1.26; C 3.18 1.17 1.96; C 4.80 11.25 2.74; N 4.04 10.32 1.96; C 3.42 9.39 2.85; C 8.86 3.06 2.87; N 8.13 2.07 2.11; C 7.77 1.02 3.04; C 1.19 7.35 2.72; N 1.02 7.02 1.27; C 1.74 5.78 0.99; C 3.88 4.61 3.80; N 4.50 3.85 2.75; C 5.28 2.82 3.39; C 7.36 8.23 3.11; N 7.54 8.34 1.64; C 6.90 9.58 1.18; C 11.65 4.89 3.62; N 10.86 5.70 2.71; C 9.82 6.33 3.49; C 6.95 5.28 2.21; N 5.90 5.92 1.36; C 5.00 6.84 2.09; C 0.68 -0.37 2.78; N -0.11 0.18 1.66; C -1.06 1.20 2.17"}}], "denser_layers": "The search stopped once further copies bound over 3.5 eV more weakly than a lone one on PET-MAD. ", "whether_the_methods_agree_on_further_copies": {"margin_eV": 0.05, "on_each_member's_sign": {"agree": 9, "disagree": 0}, "on_each_pair's_order": {"agree": 30, "disagree": 0, "too_close_to_tell": 6}}, "doubts": ["Some of these results are doubtful; see the notes after them."], "notes_on_the_results": {"doubts": ["With 10 in the cell, atoms of the slab move by up to 1.5 Å, which the listed structures don't show. So those energies include a lifting of atoms or a rebuilding of the face, which wasn't searched for itself. They can lie several eV a cell above the lowest, so no further copy's energy is listed between such a row and the next."]}, "run_times": ["a search for a fragment's layers with the learned potential PET-MAD (174 atoms): 5,398 s on 16 vCPUs (Intel Xeon).", "anneals by molecular dynamics, and relaxations with a learned potential, and not DFT, 10 runs (93 to 174 atoms): 98 to 152 s each on one shared H100.", "relaxations with a learned potential, and not DFT, 10 runs (93 to 174 atoms): 1 to 4 s each on one shared H100.", "rev-vdW-DF2 relaxation of a slab in our DFT code, 36 runs (84 to 174 atoms): 34 to 868 s each on 16 vCPUs (AMD EPYC, Intel Xeon).", "rev-vdW-DF2 single point on a slab in our DFT code, with a search for lower electronic states, 12 runs (84 to 174 atoms): 20 to 959 s each on 16 vCPUs (AMD EPYC, Intel Xeon).", "r²SCAN+rVV10 single point on a slab in our DFT code, with a search for lower electronic states, 11 runs (84 to 174 atoms): 112 to 607 s each on 16 vCPUs (AMD EPYC, Intel Xeon).", "optB88-vdW single point on a slab in our DFT code, with a search for lower electronic states, 11 runs (84 to 174 atoms): 38 to 175 s each on 16 vCPUs (AMD EPYC, Intel Xeon).", "RPBE single point on a slab in our DFT code, with a search for lower electronic states, 11 runs (84 to 174 atoms): 30 to 91 s each on 16 vCPUs (AMD EPYC, Intel Xeon)."]}